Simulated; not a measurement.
{"formula": "Sr3Co(CN)3", "space_group": "P6_3/m", "property": "Seebeck coefficient against doping and temperature", "of": {"carriers": "electrons"}, "method": {"name": "Boltzmann equation at a constant relaxation time, on HSE06's bands with spin–orbit coupling, as our own script fitted them to its levels and r²SCAN's", "program": "The DFT code and BoltzTraP2 26.3.1"}, "notes": ["BoltzTraP2 interpolated the bands from 102 k-points that symmetry leaves distinct, and misses further points near the edges by about 1 meV.", "Each mass is that of one parabolic band with as many electrons and the same conductivity or Seebeck coefficient.", "The values without an axis are for grains of all orientations side by side.", "While one sign of carrier conducts, the coefficient depends on how the relaxation time changes with energy, and not on its length. The second set of values has scattering in proportion to the density of states, which in doped crystals missed measurements by more, nearly always falling short, and sometimes had the wrong sign.", "The highest power factor is sought among the dopings of 10¹⁷ to 10²¹ per cm³ that give the coefficient the carriers' own sign, and leave the Fermi level within 0.5 eV of the gap.", "Doping only moves the Fermi level in the static crystal's bands, which is crude at 10²¹ per cm³. Phonon drag and polarons are left out, and whether the crystal can be so doped or so heated isn't calculated.", "The remaining notes are on the crystal's structure and ground state.", "The gap in r²SCAN is typically 20 to 30% too narrow, by our tests."], "caution": "Some of these results are doubtful; see the notes after them.", "values": {"net_doping_per_cm3": [1e+18, 1e+19, 1e+20, 1e+21], "seebeck_coefficient_microvolt_per_K": {"300 K": [-476, -281, -110, -28], "600 K": [-567, -370, -184, -58], "900 K": [-624, -427, -236, -90]}, "seebeck_coefficient_with_scattering_by_density_of_states_microvolt_per_K": {"300 K": [-428, -235, -75, 5], "600 K": [-515, -318, -136, -1], "900 K": [-565, -368, -177, -17]}, "seebeck_coefficient_by_axis_microvolt_per_K": {"a": {"300 K": [-476, -281, -110, -24], "600 K": [-566, -369, -182, -45], "900 K": [-619, -421, -229, -68]}, "c": {"300 K": [-478, -283, -112, -40], "600 K": [-572, -375, -189, -90], "900 K": [-642, -444, -256, -140]}}, "conductivity_over_relaxation_time_1e18_per_ohm_m_s": {"300 K": [0.032, 0.32, 3.1, 25], "600 K": [0.03, 0.3, 3.0, 24], "900 K": [0.028, 0.28, 2.8, 22]}, "conductivity_over_relaxation_time_by_axis_1e18_per_ohm_m_s": {"a": {"300 K": [0.037, 0.37, 3.6, 28], "600 K": [0.035, 0.35, 3.4, 26], "900 K": [0.032, 0.32, 3.1, 22]}, "c": {"300 K": [0.022, 0.22, 2.2, 19], "600 K": [0.021, 0.21, 2.1, 20], "900 K": [0.021, 0.21, 2.1, 20]}}, "undoped_seebeck_coefficient_microvolt_per_K": {"900 K": -650}, "undoped_seebeck_coefficient_with_scattering_by_density_of_states_microvolt_per_K": {"900 K": -920}, "undoped_seebeck_coefficient_by_axis_microvolt_per_K": {"a": {"900 K": -678}, "c": {"900 K": -571}}, "undoped_conductivity_over_relaxation_time_1e18_per_ohm_m_s": {"900 K": 0.00039}, "undoped_conductivity_over_relaxation_time_by_axis_1e18_per_ohm_m_s": {"a": {"900 K": 0.00044}, "c": {"900 K": 0.0003}}, "undoped_carriers_of_each_sign_per_cm3": {"900 K": 1.2e+16}, "fermi_level_above_the_conduction_band_bottom_eV": {"300 K": [-0.08, -0.02, 0.08, 0.36], "600 K": [-0.21, -0.09, 0.05, 0.34], "900 K": [-0.37, -0.19, 0.01, 0.31]}, "conductivity_mass_in_electron_masses": {"300 K": [0.88, 0.88, 0.91, 1.1], "600 K": [0.93, 0.93, 0.95, 1.2], "900 K": [0.99, 1.0, 1.0, 1.3]}, "seebeck_mass_in_electron_masses": {"300 K": [0.88, 0.87, 0.87, 0.94], "600 K": [0.89, 0.89, 0.9, 0.97], "900 K": [0.92, 0.92, 0.93, 1.1]}, "highest_power_factor_over_relaxation_time_1e10_W_per_m_K2_s": {"300 K": 3.8, "600 K": 11, "900 K": 19}, "doping_at_that_power_factor_per_cm3": {"300 K": 7e+19, "600 K": 2e+20, "900 K": 4e+20}, "seebeck_coefficient_at_that_power_factor_microvolt_per_K": {"300 K": -134, "600 K": -132, "900 K": -135}, "gap_of_these_bands_eV": 1.68}, "structure": {"cell": {"a": 8.68, "c": 5.389}, "sites": [["Sr", "6h", 0.372, 0.0655, 0.25], ["Co", "2c", "1/3", "2/3", 0.25], ["C", "6h", 0.1492, 0.6957, 0.25], ["N", "6h", 0.0236, 0.7248, 0.25]], "relaxed_in": "r²SCAN", "starting_structure": "a calculated one from the Materials Project"}, "ground_state": {"method": "r²SCAN", "program": "dft", "energy_above_hull_meV_per_atom": 0, "magnetic_order": "none"}, "notes_on_the_results": {"notes": ["The bands are r²SCAN's, corrected by a fit to HSE06's own levels at 34 k-points. Near the edges the fit misses a point that is left out of it by about 6 meV, on average.", "The bands have a gap of 1.68 eV, against a gap of 1.24 eV in r²SCAN with spin–orbit coupling.", "Within 0.3 eV of their bottom, the conduction bands have minima at Γ (one valley).", "The undoped values hang on the gap, and the coefficient above all on the assumption that electrons and holes have the same relaxation time. At 900 K they hold only for a perfect crystal, since a real one's defects can outnumber so few carriers. At 900 K the coefficient can be tens of μV/K off, since the sums count no state over 18 kT from the Fermi level. At 300 and 600 K the gap is too wide for the sums to give them."], "on_the_method": {"known_error": "In our only tests with gaps over 1 eV in r²SCAN, on three oxides and TiCoSb, whose gaps reach 2.2 eV, it fell short of all 14 measured coefficients, typically by a third."}}, "run_times": {"this_property": ["r²SCAN+SOC single point with band energies, 5 runs (20 atoms, 45 k-points): from 13 s (bands at 4 k-points) to 47 s (bands at 61 k-points) on 16 vCPUs (AMD EPYC), summing to 2.4 min.", "Gaussian-process model of a hybrid's correction to the bands, 3 runs: 1 to 2 s each on 4 vCPUs (AMD EPYC), summing to 4 s.", "HSE06+SOC single point with band energies, 2 runs (20 atoms, 12 k-points, light settings): 2.3 min (bands at 12 k-points) and 2.8 min (bands at 18 k-points) on 32 vCPUs (AMD EPYC).", "BoltzTraP2, band interpolation and Boltzmann transport (20 atoms, 8 bands, 102 irreducible k-points): 3 s on 4 vCPUs (AMD EPYC).", "BoltzTraP2, band interpolation and search for valleys (20 atoms, 8 bands, 102 irreducible k-points): 2 s on 4 vCPUs (AMD EPYC).", "Together these used 3.4 vCPU-hours."]}}